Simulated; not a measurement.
{"series": "Responses to fields and strains: HfO2 with 1 X on cation sites and 1 anion vacancy, in a cell of 32 formula units, as a (001) film at -1% strain", "what_changes": "the element X", "about": "These values are gathered from the members' own records, and the series may have further members that aren't given here. A pair of members is compared in the methods that have both. The methods disagree on it if two put it in opposite orders, each by more than any stated margin, and it's otherwise too close to tell if one is within that margin. Signs are counted likewise. A percentage is null where the mean size is within the margin. Agreement between methods doesn't show that they're right.", "quantities": [{"quantity": "the polar phase's static permittivity normal to the film", "methods_and_checks": ["DFT, for one domain at 0 K, from structures that the learned potential PET-MAD proposed. Each functional has its own relaxations. Against measurements, the static permittivity of stress-free cells in r²SCAN+rVV10 had errors of −31 to +145% (8 values) in HfO2 and its alloys and −11 to +27% (6 values) in ZrO2 and its alloys."], "members": [{"member": "Sr", "r²SCAN+rVV10": 21.4, "r²SCAN": 22.0, "PBEsol": 22.4, "LDA": 21.2}, {"member": "Mg", "r²SCAN+rVV10": 21.2, "r²SCAN": 21.7, "PBEsol": 22.1, "LDA": 21.0}, {"member": "Ca", "r²SCAN+rVV10": 21.3, "r²SCAN": 21.8, "PBEsol": 22.2, "LDA": 21.1}, {"member": "Ba", "r²SCAN+rVV10": 21.7, "r²SCAN": 22.3, "PBEsol": 22.6, "LDA": 21.5}], "agreement": {"margin": 0.2, "all methods": {"on_each_member's_sign": {"agree": 4, "disagree": 0}, "on_each_pair's_order": {"agree": 2, "disagree": 0, "too_close_to_tell": 4}}, "r²SCAN against r²SCAN+rVV10": {"on_each_member's_sign": {"agree": 4, "disagree": 0}, "on_each_pair's_order": {"agree": 3, "disagree": 0, "too_close_to_tell": 3}, "mean_difference": 0.55, "mean_absolute_difference_as_percent_of_the_mean_size": 2.6, "mean_absolute_difference_in_changes_between_members_as_percent_of_their_mean_size": 25.0}, "PBEsol against r²SCAN+rVV10": {"on_each_member's_sign": {"agree": 4, "disagree": 0}, "on_each_pair's_order": {"agree": 2, "disagree": 0, "too_close_to_tell": 4}, "mean_difference": 0.925, "mean_absolute_difference_as_percent_of_the_mean_size": 4.3, "mean_absolute_difference_in_changes_between_members_as_percent_of_their_mean_size": 18.8}, "LDA against r²SCAN+rVV10": {"on_each_member's_sign": {"agree": 4, "disagree": 0}, "on_each_pair's_order": {"agree": 3, "disagree": 0, "too_close_to_tell": 3}, "mean_difference": -0.2, "mean_absolute_difference_as_percent_of_the_mean_size": 0.9, "mean_absolute_difference_in_changes_between_members_as_percent_of_their_mean_size": 0.0}}}, {"quantity": "the polar phase's e33, in C/m²", "methods_and_checks": ["DFT, for one domain at 0 K, from structures that the learned potential PET-MAD proposed. Each functional has its own relaxations. Signs are for an axis along the polarisation, as counted from the fluorite structure. This quantity wasn't checked against measurements in HfO2 or ZrO2."], "members": [{"member": "Sr", "r²SCAN+rVV10": -1.13, "r²SCAN": -0.97, "PBEsol": -1.05, "LDA": -1.24}, {"member": "Mg", "r²SCAN+rVV10": -0.95, "r²SCAN": -0.82, "PBEsol": -0.9, "LDA": -1.05}, {"member": "Ca", "r²SCAN+rVV10": -1.03, "r²SCAN": -0.87, "PBEsol": -0.95, "LDA": -1.11}, {"member": "Ba", "r²SCAN+rVV10": -1.15, "r²SCAN": -0.98, "PBEsol": -1.09, "LDA": -1.29}], "agreement": {"margin": 0.015, "all methods": {"on_each_member's_sign": {"agree": 4, "disagree": 0}, "on_each_pair's_order": {"agree": 5, "disagree": 0, "too_close_to_tell": 1}}, "r²SCAN against r²SCAN+rVV10": {"on_each_member's_sign": {"agree": 4, "disagree": 0}, "on_each_pair's_order": {"agree": 5, "disagree": 0, "too_close_to_tell": 1}, "mean_difference": 0.155, "mean_absolute_difference_as_percent_of_the_mean_size": 14.6, "mean_absolute_difference_in_changes_between_members_as_percent_of_their_mean_size": 17.1}, "PBEsol against r²SCAN+rVV10": {"on_each_member's_sign": {"agree": 4, "disagree": 0}, "on_each_pair's_order": {"agree": 6, "disagree": 0}, "mean_difference": 0.0675, "mean_absolute_difference_as_percent_of_the_mean_size": 6.3, "mean_absolute_difference_in_changes_between_members_as_percent_of_their_mean_size": 15.7}, "LDA against r²SCAN+rVV10": {"on_each_member's_sign": {"agree": 4, "disagree": 0}, "on_each_pair's_order": {"agree": 6, "disagree": 0}, "mean_difference": -0.108, "mean_absolute_difference_as_percent_of_the_mean_size": 10.1, "mean_absolute_difference_in_changes_between_members_as_percent_of_their_mean_size": 27.1}}}, {"quantity": "the polar phase's d33 with its plane clamped, in pm/V", "methods_and_checks": ["DFT, for one domain at 0 K, from structures that the learned potential PET-MAD proposed. Each functional has its own relaxations. Signs are for an axis along the polarisation, as counted from the fluorite structure. This quantity wasn't checked against measurements in HfO2 or ZrO2."], "members": [{"member": "Sr", "r²SCAN+rVV10": -2.83, "r²SCAN": -2.4, "PBEsol": -2.74, "LDA": -3.09}, {"member": "Mg", "r²SCAN+rVV10": -2.26, "r²SCAN": -1.95, "PBEsol": -2.23, "LDA": -2.5}, {"member": "Ca", "r²SCAN+rVV10": -2.49, "r²SCAN": -2.09, "PBEsol": -2.39, "LDA": -2.7}, {"member": "Ba", "r²SCAN+rVV10": -2.92, "r²SCAN": -2.48, "PBEsol": -2.88, "LDA": -3.3}], "agreement": {"margin": 0.05, "all methods": {"on_each_member's_sign": {"agree": 4, "disagree": 0}, "on_each_pair's_order": {"agree": 6, "disagree": 0}}, "r²SCAN against r²SCAN+rVV10": {"on_each_member's_sign": {"agree": 4, "disagree": 0}, "on_each_pair's_order": {"agree": 6, "disagree": 0}, "mean_difference": 0.395, "mean_absolute_difference_as_percent_of_the_mean_size": 15.0, "mean_absolute_difference_in_changes_between_members_as_percent_of_their_mean_size": 18.1}, "PBEsol against r²SCAN+rVV10": {"on_each_member's_sign": {"agree": 4, "disagree": 0}, "on_each_pair's_order": {"agree": 6, "disagree": 0}, "mean_difference": 0.065, "mean_absolute_difference_as_percent_of_the_mean_size": 2.5, "mean_absolute_difference_in_changes_between_members_as_percent_of_their_mean_size": 11.2}, "LDA against r²SCAN+rVV10": {"on_each_member's_sign": {"agree": 4, "disagree": 0}, "on_each_pair's_order": {"agree": 6, "disagree": 0}, "mean_difference": -0.272, "mean_absolute_difference_as_percent_of_the_mean_size": 10.4, "mean_absolute_difference_in_changes_between_members_as_percent_of_their_mean_size": 22.8}}}, {"quantity": "the monoclinic phase's static permittivity normal to the film, with its long axis (when stress-free) along the film's normal and its twofold axis in the film's plane", "methods_and_checks": ["DFT, for one domain at 0 K, from structures that the learned potential PET-MAD proposed. Each functional has its own relaxations. Against measurements, the static permittivity of stress-free cells in r²SCAN+rVV10 had errors of −31 to +145% (8 values) in HfO2 and its alloys and −11 to +27% (6 values) in ZrO2 and its alloys."], "members": [{"member": "Sr", "r²SCAN+rVV10": 14.7, "r²SCAN": 15.0, "PBEsol": 15.3, "LDA": 14.6}, {"member": "Mg", "r²SCAN+rVV10": 14.3, "r²SCAN": 14.6, "PBEsol": 14.9, "LDA": 14.2}, {"member": "Ca", "r²SCAN+rVV10": 14.4, "r²SCAN": 14.7, "PBEsol": 15.0, "LDA": 14.3}, {"member": "Ba", "r²SCAN+rVV10": 15.0, "r²SCAN": 15.3, "PBEsol": 15.6, "LDA": 14.8}], "agreement": {"margin": 0.2, "all methods": {"on_each_member's_sign": {"agree": 4, "disagree": 0}, "on_each_pair's_order": {"agree": 4, "disagree": 0, "too_close_to_tell": 2}}, "r²SCAN against r²SCAN+rVV10": {"on_each_member's_sign": {"agree": 4, "disagree": 0}, "on_each_pair's_order": {"agree": 5, "disagree": 0, "too_close_to_tell": 1}, "mean_difference": 0.3, "mean_absolute_difference_as_percent_of_the_mean_size": 2.1, "mean_absolute_difference_in_changes_between_members_as_percent_of_their_mean_size": 0.0}, "PBEsol against r²SCAN+rVV10": {"on_each_member's_sign": {"agree": 4, "disagree": 0}, "on_each_pair's_order": {"agree": 5, "disagree": 0, "too_close_to_tell": 1}, "mean_difference": 0.6, "mean_absolute_difference_as_percent_of_the_mean_size": 4.1, "mean_absolute_difference_in_changes_between_members_as_percent_of_their_mean_size": 0.0}, "LDA against r²SCAN+rVV10": {"on_each_member's_sign": {"agree": 4, "disagree": 0}, "on_each_pair's_order": {"agree": 4, "disagree": 0, "too_close_to_tell": 2}, "mean_difference": -0.125, "mean_absolute_difference_as_percent_of_the_mean_size": 0.9, "mean_absolute_difference_in_changes_between_members_as_percent_of_their_mean_size": 12.5}}}, {"quantity": "the tetragonal phase's static permittivity normal to the film, with its fourfold axis in the film's plane", "methods_and_checks": ["DFT, for one domain at 0 K, from structures that the learned potential PET-MAD proposed. Each functional has its own relaxations. Against measurements, the static permittivity of stress-free cells in r²SCAN+rVV10 had errors of −31 to +145% (8 values) in HfO2 and its alloys and −11 to +27% (6 values) in ZrO2 and its alloys."], "members": [{"member": "Mg", "note": "In every method the tetragonal cell has distorted with the cell's own period, and only 29% of the Hf and Zr that could have eight bonds keep them. That can halve its permittivity.", "r²SCAN+rVV10": 31.8, "r²SCAN": 32.6, "PBEsol": 32.4, "LDA": 30.7}, {"member": "Ca", "note": "In r²SCAN the tetragonal cell has distorted with the cell's own period, and only 29% of the Hf and Zr that could have eight bonds keep them. That can halve its permittivity. The other methods are in a less distorted form. The tetragonal phase's ions don't respond linearly to fields of ±1 MV/cm in r²SCAN+rVV10, so its linear values may hold only for much smaller ones.", "r²SCAN+rVV10": 94.7, "r²SCAN": 36.8, "PBEsol": 107.1, "LDA": 70.3}, {"member": "Ba", "note": "In every method the tetragonal cell has distorted with the cell's own period, and only 55% of the Hf and Zr that could have eight bonds keep them. That can halve its permittivity.", "r²SCAN+rVV10": 31.2, "r²SCAN": 34.3, "PBEsol": 33.5, "LDA": 30.2}], "agreement": {"margin": 0.4, "all methods": {"on_each_member's_sign": {"agree": 3, "disagree": 0}, "on_each_pair's_order": {"agree": 2, "disagree": 1}}, "r²SCAN against r²SCAN+rVV10": {"on_each_member's_sign": {"agree": 3, "disagree": 0}, "on_each_pair's_order": {"agree": 2, "disagree": 1}, "mean_difference": -18.0, "mean_absolute_difference_as_percent_of_the_mean_size": 39.2, "mean_absolute_difference_in_changes_between_members_as_percent_of_their_mean_size": 96.1}, "PBEsol against r²SCAN+rVV10": {"on_each_member's_sign": {"agree": 3, "disagree": 0}, "on_each_pair's_order": {"agree": 2, "disagree": 1}, "mean_difference": 5.1, "mean_absolute_difference_as_percent_of_the_mean_size": 9.7, "mean_absolute_difference_in_changes_between_members_as_percent_of_their_mean_size": 18.6}, "LDA against r²SCAN+rVV10": {"on_each_member's_sign": {"agree": 3, "disagree": 0}, "on_each_pair's_order": {"agree": 3, "disagree": 0}, "mean_difference": -8.83, "mean_absolute_difference_as_percent_of_the_mean_size": 16.8, "mean_absolute_difference_in_changes_between_members_as_percent_of_their_mean_size": 36.9}}}]}